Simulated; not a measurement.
{"formula": "YMgFe4", "space_group": "F-43m", "property": "electric field gradients and quadrupole couplings", "method": {"name": "r²SCAN", "program": "dft", "known_error": "In our tests on 74 crystals, none a known magnet or with a U, 83 quadrupole couplings lay typically 10% from the measured ones, but small ones can be far off, and in four salts with nearly degenerate d orbitals Fe's Mössbauer splittings were mostly 1.6 to 3 times too large."}, "notes": ["The gradients are for atoms at rest. Vzz is the tensor's principal value of largest size.", "The gradients are those of the magnetic state, whose order, uneven filling of the orbitals or slight distortion can give a site a gradient or an asymmetry that the structure's symmetry forbids. Where it makes a site's atoms differ, the largest is given.", "The remaining notes are on the crystal's structure and ground state.", "r²SCAN puts the magnetic metals Cr, Fe and Co too low in energy beside many of their compounds, so one that has been made can seem unstable, most of all where that element is among its competing phases.", "r²SCAN can give a metal moments that are too large, or that the real one lacks, and can choose the wrong order."], "structure": {"cell": {"a": 7.217}, "sites": [["Y", "4a", 0, 0, 0], ["Mg", "4c", 0.25, 0.25, 0.25], ["Fe", "16e", 0.6254, 0.6254, 0.6254]], "relaxed_in": "r²SCAN", "starting_structure": "a calculated one, made by putting other elements into a structure from the Materials Project or the Crystallography Open Database and relaxing it with the learned potential PET-OMat"}, "values": {"sites": {"Y": {"Vzz_1e21_V_per_m2": 0.0}, "Mg": {"Vzz_1e21_V_per_m2": 0.0}, "Fe": {"Vzz_1e21_V_per_m2": -7.62, "asymmetry": 0.0, "Vzz_axis": "along ⟨111⟩"}}}, "ground_state": {"method": "r²SCAN", "program": "dft", "energy_above_hull_meV_per_atom": 108, "magnetic_order": "ferromagnetic"}, "notes_on_the_results": {"notes": ["Among the atoms of Fe, Vzz lies along 4 different directions.", "By Löwdin's projections, Fe's d orbitals hold 6.78 electrons, and dxy + dx²−y² − (dxz + dyz)/2 − dz² is −0.06, with z along the axis of Vzz. These counts move charge from anions to cations, so they compare only between sites with like neighbours, and to about 0.03 electron. A positive imbalance makes Vzz more positive, but uneven p orbitals, which aren't counted, often outweigh it."]}, "run_times": {"this_property": ["r²SCAN single point with electric field gradients (6 atoms, 16×16×16 k-mesh, spin-polarised): 26 s on 16 vCPUs (AMD EPYC).", "r²SCAN single point with electric field gradients (6 atoms, 2,000 k-points, spin-polarised): 74 s on 4 vCPUs (Intel Xeon).", "r²SCAN single point (6 atoms, 1,024 k-points, spin-polarised): 69 s on 4 vCPUs (Intel Xeon).", "Together these used 16 vCPU-minutes."]}}